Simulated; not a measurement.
{"fragment": "CH2C(OH)CHCO", "formula": "C4H4O2", "face": "Rh(111)", "about": "Part of a network of reactions for the thermal atomic layer deposition of Rh on itself. The slab was cut from the crystal at rev-vdW-DF2's lattice (a = 3.811 Å), and is 6.6 Å thick, with its lowest 50% of atoms held. In rev-vdW-DF2's tests of this slab with Cl, CO and an adatom, a finer k-mesh than the energies' moved an energy of adsorption by up to 0.01 eV (0.6%), a wider cell (where the site was the same) by 0.04 eV (2.1%), and more held layers by 0.06 eV (3.0%), where the percentages are of those energies' mean size. The clean slab has no moment in rev-vdW-DF2, but r²SCAN+rVV10 has a magnetic state that is 3 meV an atom lower, which isn't used.", "method": "Plane-wave PAW DFT. rev-vdW-DF2 made the structures and vibrations, from starts that learned potentials proposed, and r²SCAN+rVV10, optB88-vdW and RPBE are single points on those structures. optB88-vdW is close kin to rev-vdW-DF2, so their agreement shows little, and RPBE has no dispersion, so it binds large fragments too weakly. A star marks what is adsorbed. Each fragment is alone in its cell on a clean face, where a film that grows is crowded and rough. Energies are electronic, with no zero-point energy unless they say so. The slab is Rh64, with its lowest 32 atoms held, in a cell of 1.01 nm² by 22.5 Å, with a dipole correction. Its k-mesh is 2×2 shifted for structures and 3×3 shifted for energies, which are extrapolated from a Gaussian smearing of 0.2 eV. Each energy had a search for lower electronic states. rev-vdW-DF2's also tested for a magnet, and the other methods have spin only where it found one. Free molecules and solids were relaxed in rev-vdW-DF2 too, in cells and meshes of their own, and each method has one cutoff for them and the slab. Atoms count as bonded within 1.22 times the sum of their covalent radii plus 0.1 Å, and hollows of different stacking aren't told apart. Wavenumbers are with the slab held still, so by the reduced mass the stretch of a bond to one of its atoms is too low, by up to about half where that atom is much the lighter.", "search": "The learned potential PET-MAD relaxed 64 starts, which were made by docking it at random sites. It then tried 32 changes to the lowest. Another learned potential relaxed 96 more starts. DFT relaxed 5 of the proposed structures.", "known_errors": ["Against 9 binding energies of H, O and small molecules on Ru, Rh and Ir, derived from measurements, the mean absolute error was 0.33 eV (29% of the mean size) in rev-vdW-DF2, 0.49 (43%) in r²SCAN+rVV10, 0.33 (29%) in optB88-vdW and 0.29 (25%) in RPBE. In rev-vdW-DF2, all of them were too strong. RPBE's error is mostly that of NH₃ and two alkanes, which it binds too weakly or not at all. In rev-vdW-DF2, 7 differences between them of over 0.2 eV (0.61 on average) were 25% off, and 100% had the right sign. So rev-vdW-DF2 missed our pass mark (0.2 eV and 25%, with differences under 50% off and 85% right in sign). Trends between faces are barely tested. No measured case had a halogen, a precursor or a large ligand, or was on Mo or a compound.", "A random 75 early fragments were searched again, about three times as hard and from another seed. In rev-vdW-DF2 that found a state over 0.1 eV lower (3% of a mean formation energy) in 6 of them, by at most 0.8 eV. The larger ones among them had had about 50 to 65 starts on PET-MAD, where later ones have 112."], "adsorption_energy_eV": {"reaction": "CH2C(OH)CHCO(g) → CH2C(OH)CHCO*", "rev-vdW-DF2": -3.07, "r²SCAN+rVV10": -3.59, "optB88-vdW": -2.94, "RPBE": -1.31, "range": "2.28 eV, 84% of their mean size (0.65 eV without RPBE)", "signs": "agree"}, "formation_energy_eV": {"reaction": "4 CH4(g) + 2 H2O(g) → CH2C(OH)CHCO* + 8 H2(g)", "rev-vdW-DF2": 3.96, "r²SCAN+rVV10": 4.23, "optB88-vdW": 3.96, "RPBE": 6.19, "range": "2.23 eV, 49% of their mean size (0.27 eV without RPBE)", "signs": "agree"}, "desorption": {"about": "Whole, by detailed balance with an ideal gas, assuming that every collision sticks with no barrier, on 15 sites a nm². It may react sooner. The adsorbate's atoms vibrate harmonically on a rigid slab, with imaginary modes and those under 50 cm⁻¹ raised to that, which understates the entropy of what is loosely bound.", "°C": [200, 300, 400], "rev-vdW-DF2_zero_point_change_on_adsorbing_eV": 0.03, "free_energy_of_adsorption_at_10_Pa_eV": {"rev-vdW-DF2": [-1.55, -1.23, -0.92], "r²SCAN+rVV10": [-2.07, -1.75, -1.44], "optB88-vdW": [-1.42, -1.1, -0.79], "RPBE": [0.2, 0.52, 0.83]}, "log10_rate_constant_per_s": {"rev-vdW-DF2": [-12.6, -6.9, -3.0], "r²SCAN+rVV10": [-18.1, -11.5, -6.9], "optB88-vdW": [-11.2, -5.8, -2.1], "RPBE": [6.1, 8.5, 10.1], "range": [24.2, 20.0, 17.0], "range_without_RPBE": [6.9, 5.7, 4.8]}}, "in_rev-vdW-DF2": {"bonded": "C to 1 Rh (×3); C to 3 Rh; O to 1 Rh", "bonds_to_the_slab_Å": {"C1–Rh(s)": [2.15], "C4–Rh(s)": [2.21], "C7–Rh(s)": [2.17], "C9–Rh(s)": [2.03, 2.25, 2.48], "O10–Rh(s)": [2.1]}, "own_bonds_Å": {"C1–C4": 1.42, "C4–O5": 1.4, "C4–C7": 1.46, "C7–C9": 1.44, "C9–O10": 1.29}, "bader_charge_e": -0.46, "bader_charges_e": {"C1": -0.08, "C4": 0.42, "O5": -1.05, "C7": -0.06, "C9": 0.56, "O10": -1.0}, "work_function_eV": {"clean": 5.43, "with_it": 4.84}, "d_band_centre_of_the_bonded_atoms_when_clean_eV": -1.77, "largest_move_of_a_slab_atom_Å": 0.18, "wavenumbers_cm-1": "86 116 164 184 230 332 362 383 404 441 489 503 545 580 717 795 856 891 946 1074 1116 1201 1271 1349 1400 1446 3010 3019 3094 3500", "poses_and_their_eV_above_it_on_the_structures_mesh": [["C to 1 Rh (×3); C to 3 Rh; O to 1 Rh", 0.0], ["C to 1 Rh (×3); C to 3 Rh; O to 1 Rh", 0.05], ["C to 1 Rh (×3); C to 2 Rh; O to 1 Rh", 0.27], ["C to 1 Rh (×4)", 0.27]], "structure_Å": "C1 0.00 0.00 2.27; H2 -0.92 0.47 2.63; H3 0.92 0.52 2.54; C4 0.04 -1.41 2.16; O5 -1.09 -2.19 2.40; H6 -1.88 -1.61 2.46; C7 1.23 -2.26 2.14; H8 1.22 -3.12 2.81; C9 2.52 -1.81 1.65; O10 3.60 -2.38 2.04; Rh(s) -0.04 -0.46 0.17; Rh(s) 1.34 -2.88 0.06; Rh(s) 4.11 -2.86 0.06; Rh(s) 2.70 -0.50 0.11"}, "run_times": ["a search for a fragment's poses with the learned potential PET-MAD (74 atoms): 256 s on 16 vCPUs (AMD EPYC).", "relaxations with a learned potential, and not DFT (74 atoms): 15 s on one shared H100.", "rev-vdW-DF2 relaxation of a slab, 6 runs (64 to 74 atoms): 27 to 104 s each on 16 vCPUs (AMD EPYC).", "rev-vdW-DF2 single point on a slab, with a search for lower electronic states, 3 runs (64 to 74 atoms): 21 to 254 s each on 16 vCPUs (AMD EPYC).", "r²SCAN+rVV10 single point on a slab, with a search for lower electronic states, 2 runs (64 to 74 atoms): 103 to 163 s each on 16 vCPUs (AMD EPYC).", "optB88-vdW single point on a slab, with a search for lower electronic states, 2 runs (64 to 74 atoms): 43 to 53 s each on 16 vCPUs (AMD EPYC).", "RPBE single point on a slab, with a search for lower electronic states, 2 runs (64 to 74 atoms): 26 to 50 s each on 16 vCPUs (AMD EPYC).", "rev-vdW-DF2 force constants of an adsorbate by finite differences in the DFT code, 2 runs (74 atoms): 342 to 561 s each on 16 vCPUs (AMD EPYC, Intel Xeon)."]}